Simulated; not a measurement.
{"formula": "NaHfO(AsO4)", "space_group": "C2/c", "property": "band gap", "method": {"name": "HSE06, without phonons or spin–orbit coupling, but for the values that name the coupling", "program": "dft", "known_error": "In our tests on crystals other than halides to which it gave 4 to 6 eV, HSE06 missed 14 measured band gaps by 0.4 eV on average, nearly always too narrow, and 28 edges of absorption by as much, either way."}, "notes": ["The change that spin–orbit coupling makes to the gap is from HSE06 made self-consistent with it."], "structure": {"cell": {"a": 6.979, "b": 8.991, "c": 7.497, "beta": 114.52}, "sites": [["Na", "4e", 0, 0.3248, 0.25], ["Hf", "4a", 0, 0, 0], ["As", "4e", 0, 0.6771, 0.25], ["O", "4e", 0, 0.0752, 0.25], ["O", "8f", 0.0991, 0.2161, 0.6228], ["O", "8f", 0.1818, 0.4375, 0.9094]], "relaxed_in": "r²SCAN", "starting_structure": "a calculated one from the Alexandria database"}, "values": {"band_gap_eV": 5.01, "gap_type": "direct", "valence_top_at": "Γ", "conduction_bottom_at": "Γ", "least_direct_gap_eV": 5.01, "band_gap_with_spin_orbit_eV": 5.01, "least_direct_gap_with_spin_orbit_eV": 5.01}, "ground_state": {"method": "r²SCAN", "program": "dft", "energy_above_hull_meV_per_atom": 0, "band_gap_eV": 3.83, "band_gap_with_spin_orbit_eV": 3.82, "magnetic_order": "none"}, "run_times": {"this_property": ["HSE06 single point with band energies (16 atoms, 30 k-points, bands at 3 k-points): 32 s on 16 vCPUs (Intel Xeon).", "HSE06 single point (16 atoms, 3×3×3 k-mesh): 11 s on 16 vCPUs (AMD EPYC).", "HSE06+SOC single point (16 atoms, 3×3×3 k-mesh): 64 s on 16 vCPUs (AMD EPYC).", "Together these used 29 vCPU-minutes."]}}